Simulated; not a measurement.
{"formula": "Bi12GeO20", "space_group": "I23", "property": "point defect", "of": {"defect": "Sb on Ge's site"}, "method": {"name": "HSE06 supercell at one k-point, with the atoms held where r²SCAN left them after a search in PBEsol, and corrected for its size", "program": "VASP 6.6.1, with our DFT code for the band gap and the permittivities, and pydefect 0.10.1 for the correction", "known_error": "Twenty donors' levels were 0.13 eV from measured ones on average, but the eight deeper than 0.1 eV were 0.3 off and the worst 1.2."}, "notes": ["Charges from +1 to −1 were calculated, in a supercell of 66 atoms whose images lie 10.2 Å apart. There, at one mean-value k-point, away from Γ, VASP relaxed nine defect structures with PBEsol, and then, with r²SCAN, the best at each charge that the defect held. A relaxation stops, often at its first step in the second functional, once it is predicted to gain under 4 meV more in the first or 8 meV in the second, and that gain is counted. One that runs out of steps may have up to 50 meV left. The size correction (after Kumagai and Oba) uses a static permittivity of 37.", "Only the nearest neighbours are listed, so longer bonds may be left out.", "In such a compound of Bi, HSE06's gap may be too wide as well as too narrow, and the levels' depths err with it.", "The remaining notes are on the crystal's structure and ground state.", "With spin–orbit coupling a gap in r²SCAN is usually too narrow, so it needn't be nearer the real one than the gap without."], "caution": "Some of these results are doubtful; see the notes after them.", "values": {"host_band_gap_eV": 3.62, "stable_charges": null, "transition_levels": [{"charges": "+1/-1", "above_valence_band_eV": null, "below_conduction_band_eV": null}]}, "structure": {"cell": {"a": 10.191}, "sites": [["Bi", "24f", 0.0165, 0.1762, 0.6813], ["Ge", "2a", 0, 0, 0], ["O", "8c", 0.1004, 0.1004, 0.1004], ["O", "8c", 0.3049, 0.3049, 0.3049], ["O", "24f", 0.0127, 0.3663, 0.2514]], "relaxed_in": "r²SCAN", "starting_structure": "a measured one from the Crystallography Open Database"}, "ground_state": {"method": "r²SCAN", "program": "our DFT code", "energy_above_hull_meV_per_atom": 0, "magnetic_order": "none"}, "notes_on_the_results": {"notes": ["VASP then ran HSE06 on two of the defect's structures and on the perfect cell, with the atoms held. Those are the states that were stable in r²SCAN or might become so, and the hybrid hasn't tested any other charge. The valence-band top is the perfect cell's highest level, moved by r²SCAN's step from its k-point to the true top, and the gap of 3.6 eV is HSE06's by our DFT code. These values leave out spin–orbit coupling, which narrows the ground state's gap by 0.32 eV.", "As the Fermi level rises through the gap, the defect's charge seems to go from +1 to −1. (+1/−1) isn't settled: at a charge of 0, the search for a trapped electron found only one that has at most a quarter of its orbital on any one atom, and whose depth this method can't give. Such a carrier can still be a small polaron that one atom shares with its neighbours. By r²SCAN or r²SCAN+rVV10, with the self-interaction taken out, most that we examined had over two thirds of their orbital on seven atoms. Whatever that state's energy, the charges +1 and −1 cross 2.77 eV above the valence-band top and 0.86 eV below the conduction-band bottom, so the donor level is at least that deep. The charge of −1 may not be stable at all, since the state at a charge of 0 may lie lower.", "Counting from the valence-band top, the study from r²SCAN's energies, in the same gap, has (+1/−1) unsettled at 2.61 eV. Not all of that study's levels are settled.", "At a charge of +1, it has 4 O at 1.89 Å, where Ge had 4 O at 1.77 Å. At a charge of −1, it has 3 O at 1.98 Å, where Ge had 4 O at 1.77 Å (of which 1 O is now 2.96 Å away), and one O atom has moved 1.2 Å away from the defect's site.", "The remaining notes are on the crystal's structure and ground state.", "The ground state's band edges weren't searched for again with spin–orbit coupling, so its gap with that may be too wide.", "Without spin–orbit coupling, a wide gap in r²SCAN of an oxide of Bi is typically within about 10% of the measured edge of absorption."]}, "run_times": {"this_property": ["Our DFT code, r²SCAN single point (33 atoms, 5×5×5 k-mesh): 55 s on 4 vCPUs (Intel Xeon 6975P-C).", "Our DFT code, HSE06 single point with band energies (33 atoms, 3×3×3 k-mesh, bands at 2 k-points): 2.7 min on 16 vCPUs (Intel Xeon).", "Our DFT code, r²SCAN single point with band energies (33 atoms, 32 k-points, bands at 4 k-points): 27 s on 4 vCPUs (AMD EPYC).", "Our DFT code, r²SCAN DFPT Γ-point phonons, permittivity and Born charges with their ground state (33 atoms, 3×3×3 k-mesh, further k-points of its own for the field's response): 2.0 min on 16 vCPUs (AMD EPYC).", "pydefect, finite-size charge corrections, 15 runs: 2 to 3 s each on 4 vCPUs (AMD EPYC), summing to 38 s.", "Its runs, timed or not, include those on the perfect crystal, and the semilocal search for the defect's structures."]}}